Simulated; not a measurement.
{"formula": "Ti3Ga2Sn", "space_group": "Cmmm", "property": "plasma frequency and Fermi velocity", "method": {"name": "r²SCAN", "program": "The DFT code and BoltzTraP2 26.3.1", "known_error": "In our tests on 28 metals, its plasma frequencies missed the measured ones by 13% in the median and were mostly too high, most of all in the magnets Fe and FeSn, at 1.7 and 2.6 times the measured."}, "notes": ["BoltzTraP2 interpolated the bands from 1224 irreducible k-points. The sums over the Fermi surface are at 300 K, without spin–orbit coupling. The plasma frequency is Drude's, unscreened. All electrons are taken to have one mean free path λ, which isn't calculated. Correlations that make electrons heavier are left out.", "These are the figures of the magnetic order that is given, and can change much with that order."], "caution": "The crystal's structure or ground state is in some doubt; see the notes after the results.", "values": {"plasma_frequency_eV": 3.95, "rms_fermi_velocity_1e5_m_per_s": 4.44, "resistivity_times_mean_free_path_1e-16_ohm_m2": 15.5, "lowest_plasma_frequency_eV": 3.05, "highest_plasma_frequency_eV": 4.41, "resistivity_times_mean_free_path_along_best_axis_1e-16_ohm_m2": 12.8, "resistivity_times_mean_free_path_along_worst_axis_1e-16_ohm_m2": 25.0}, "structure": {"cell": {"a": 4.05, "b": 12.119, "c": 4.086}, "sites": [["Ti", "2a", 0, 0, 0], ["Ti", "4i", 0, 0.3297, 0], ["Ga", "4j", 0, 0.173, 0.5], ["Sn", "2c", 0.5, 0, 0.5]], "relaxed_in": "r²SCAN", "starting_structure": "a calculated one from the Alexandria database"}, "ground_state": {"method": "r²SCAN", "program": "dft", "energy_above_hull_meV_per_atom": 80, "magnetic_order": "antiferromagnetic", "kind_of_order_is_decided_in_this_method": false}, "notes_on_the_results": {"notes": ["The plasma frequency is 4.41 eV along b, 4.25 along a and 3.05 along c, with a root mean square of 3.95. On their own k-mesh, these sums have 0.51 states per eV and atom at the Fermi level.", "The resistivity times λ is 12.8 × 10⁻¹⁶ Ω m² along b, 13.3 along a and 25.0 along c, with a harmonic mean of 15.5.", "The remaining notes are on the crystal's structure and ground state.", "The magnetic order is undecided, since the lowest states are too close to rank with confidence. Only some starts reach its moments, and DFT often gives such a metal moments that the real one lacks, so this one's may not be real."]}, "run_times": {"this_property": ["r²SCAN single point with band energies, 8 runs (12 atoms, 432 k-points, spin-polarised): from 30 s (bands at 81 k-points) to 75 s (bands at 320 k-points) on 16 vCPUs (Intel Xeon), summing to 7.1 min.", "BoltzTraP2, band interpolation and Boltzmann transport, 4 runs (12 atoms, 16 bands): from 6 s (81 irreducible k-points) to 13 s (1,224 irreducible k-points) on 4 vCPUs (AMD EPYC), summing to 34 s.", "Together these used 1.9 vCPU-hours."]}}